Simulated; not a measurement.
{"formula": "Sn2MoO6", "space_group": "P4_2/mnm", "property": "vacancy", "of": {"defect": "Sn vacancy", "charge": 0}, "method": {"name": "r²SCAN+U (U = 2.7 eV on Mo) supercell, relaxed in a fixed cell", "program": "dft", "known_error": ""}, "notes": ["It is in an antiferromagnetic supercell of 108 atoms that repeats every 10.6 Å.", "In the compound the chemical potential of Sn is at most its element's, and wherever it is lower, the vacancy costs less by as much.", "Only the neutral defect was calculated, though in a crystal with a gap a charged one may cost less.", "The values leave out spin–orbit coupling.", "The remaining notes are on the crystal's structure and ground state.", "The gap in r²SCAN+U may be too narrow, but a U on Mo or W can also open a gap in a crystal that is really a metal.", "r²SCAN+U can choose the wrong magnetic order, or give one to a crystal that really has none."], "structure": {"cell": {"a": 4.725, "c": 9.626}, "sites": [["Sn", "4e", 0, 0, 0.3329], ["Mo", "2a", 0, 0, 0], ["O", "4f", 0.3011, 0.3011, 0], ["O", "8j", 0.3061, 0.3061, 0.3344]], "relaxed_in": "r²SCAN+U (U = 2.7 eV on Mo)", "starting_structure": "a calculated one from the Alexandria database"}, "values": {"formation_energy_with_its_atom_put_in_its_element_eV": 4.49, "element_as": "grey Sn (space group Fd-3m)", "change_of_net_moment_muB": 2.0}, "ground_state": {"method": "r²SCAN+U", "program": "dft", "energy_above_hull_meV_per_atom": 17, "magnetic_order": "antiferromagnetic"}, "notes_on_the_results": {"notes": ["Relaxing moves the nearest atoms: 6 O by 0.09 to 0.29 Å outwards. The only distance that shortens by 0.4 Å or more, to under 3.6 Å, is O–O, from 3.19 to 2.79 Å.", "The crystal's gap in r²SCAN+U is 1.58 eV, and the vacancy leaves 2.0 empty states in it, about 1.2 eV above the valence band.", "If Sn's charge in the crystal is +4, as was assumed, its vacancy leaves four holes. A U can hold them on single atoms, so relaxations were started with them on chosen atoms, and with none chosen. In the lowest, they go mainly to 1 Mo at 3.2 Å and 2 Mo at 3.7 Å from the empty site. The moment within those atoms' spheres is 0.0 to 0.5 μB, against 1.1 in the crystal. Every start ended in that state. No start put a lone hole on a single anion. Other placements may be lower.", "A learned potential (PET-OMat) gave DFT its first guess, and found no other low minimum by pushing the atoms around this vacancy. Five further starting structures for DFT had a new bond or two between the vacancy's anions, or one anion moved into the empty site. Those gave no clearly lower form. Also relaxed: the same site from a starting structure with bonded anions, 0.11 eV higher (its largest move is O's 0.36 Å); the same site from a starting structure with bonded anions, 0.52 eV higher, or less, since a start of its electrons didn't finish (its largest move is O's 0.38 Å and its highest filled level lies about 0.5 eV above the valence band); the same site from a starting structure with bonded anions, 0.54 eV higher (its largest move is O's 0.35 Å and its highest filled level lies about 0.5 eV above the valence band)."]}, "run_times": {"this_property": ["The learned potential PET-OMat, relaxations of a supercell with a vacancy (107 atoms, 1 defect position): 52 s on 16 vCPUs (Intel Xeon).", "r²SCAN+U relaxation in a fixed cell, 13 runs (107 atoms, 8 k-points, spin-polarised): from 5.5 min (10 steps) to 27 min (23 steps) on 16 vCPUs, summing to 3.6 h.", "r²SCAN+U single point (36 atoms, 24 k-points, spin-polarised): 61 s on 4 vCPUs (AMD EPYC).", "r²SCAN+U single point (36 atoms, 36 k-points, spin-polarised): 32 s on 16 vCPUs (AMD EPYC).", "r²SCAN+U relaxation in a fixed cell, 10 runs (8 k-points, spin-polarised): from 2.9 min (108 atoms, 6 steps) to 22 min (107 atoms, 30 steps) on 16 vCPUs (AMD EPYC), summing to 2.3 h.", "r²SCAN+U relaxation in a fixed cell, with its SCF unconverged (107 atoms, 8 k-points, spin-polarised, 2 steps): 43 min on 16 vCPUs (AMD EPYC).", "r²SCAN+U single point, 3 runs (12 k-points, spin-polarised): from 1.8 min (107 atoms) to 2.4 min (108 atoms) on 16 vCPUs (AMD EPYC), summing to 6.1 min.", "Together these used 109 vCPU-hours.", "Its runs, timed or not, include those on the perfect crystal, but not any shared ones behind its element's energy."]}}